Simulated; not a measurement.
{"formula": "Ti2FeIrSb2", "space_group": "R3m", "property": "magnetic ground state among collinear orders", "method": {"name": "r²SCAN", "program": "dft", "known_error": "On metals of V to Ni other than oxides and halides in our tests, it told rightly whether a magnet has a net moment or is an antiferromagnet in 82 of 96, made strong magnets' net moments 14% too large on average, and gave moments to 13 of 22 that have no magnetic order. Its competing phases and elements may have used any of our builds. Put on one zero, their energies agreed within 0.13 meV per atom in nine of ten, but about one magnetic run in fifty ended in another state."}, "notes": ["The moments are spins alone, and a site's is that within a sphere whose radius is about 0.4 of its atom's shortest bond.", "A label such as Ti1 counts that element's sites, in the structure's order.", "The values with spin–orbit coupling rest on a further run, with no atom moved and the spins started along c. All the others leave it out.", "Moments that are too large can reverse the polarisation's sign, as they do in iron.", "r²SCAN puts the magnetic metals Cr, Fe and Co too low in energy beside many of their compounds, so one that has been made can seem unstable, most of all where that element is among its competing phases.", "In our tests r²SCAN made most magnetic metals' net moments too large, a few by over half. A weak moment can be several times too large, and even a large one may not be real."], "caution": "Some of these results are doubtful; see the notes after them.", "values": {"magnetic_order": "ferrimagnetic", "kind_of_order_is_decided_in_this_method": false, "net_moment_μB_per_formula_unit": 0.97, "magnetisation_T": 0.1, "site_moments_μB": {"Ti1": -0.14, "Ti2": -0.62, "Fe": 1.9}, "spin_polarisation_at_fermi_level_percent": -83, "with_spin_orbit": {"sizes_of_spin_moments_μB": {"Ti": {"from": 0.15, "to": 0.62}, "Fe": 1.89}, "net_spin_moment_μB_per_formula_unit": 0.94}, "without_it_on_the_same_k_points": {"sizes_of_spin_moments_μB": {"Ti": {"from": 0.14, "to": 0.62}, "Fe": 1.9}, "net_spin_moment_μB_per_formula_unit": 0.97}, "list_of_orders": [{"order": "parallel spins on Fe with Ti2 opposed", "energy_meV_per_magnetic_atom": 0}, {"order": "spins opposed in all of the Fe–Ti2 pairs at 2.60 Å, all at 5.00 Å and none at 6.69 Å", "energy_meV_per_magnetic_atom": 1.3}, {"order": "spins opposed in 5/6 of the Fe–Ti2 pairs at 2.60 Å, half at 5.00 Å and 2/3 at 6.69 Å (0.3 to 0.6 μB on Ti)", "energy_meV_per_magnetic_atom": 32}, {"order": "spins opposed in 2/3 of the Fe–Ti2 pairs at 2.60 Å, none at 5.00 Å and 1/3 at 6.69 Å (0.3 μB on Ti)", "energy_meV_per_magnetic_atom": 66}]}, "structure": {"cell": {"a": 4.27, "c": 21.162}, "sites": [["Ti", "3a", 0, 0, 0], ["Ti", "3a", 0, 0, 0.4961], ["Fe", "3a", 0, 0, 0.1236], ["Ir", "3a", 0, 0, 0.6242], ["Sb", "3a", 0, 0, 0.2438], ["Sb", "3a", 0, 0, 0.7505]], "relaxed_in": "r²SCAN", "starting_structure": "a calculated one, made by putting other elements into a structure from the Materials Project or the Crystallography Open Database and relaxing it with the learned potential PET-OMat"}, "ground_state": {"method": "r²SCAN", "program": "dft", "energy_above_hull_meV_per_atom": 34}, "notes_on_the_results": {"notes": ["By their coarse meshes of k-points, the list's energies can be several meV off.", "The polarisation is averaged over about 0.1 eV, and is negative since it favours the minority spin.", "The magnetic order is undecided, since the lowest states are too close to rank with confidence. One of them has opposed spins and no net moment, and the values are for another.", "This is the lowest state found from 12 collinear starts. The list's distances and energies, per Fe, are from rougher runs with fewer k-points, on the structure relaxed from parallel spins. With the two compared states relaxed and with the full k-points, the best other state whose large spins aren't parallel lies 0.2 meV per Fe higher. The list leaves out further states, from +75 up.", "The majority spin has a gap of 0.96 eV, with the Fermi level within 0.05 eV of its lower edge."]}}